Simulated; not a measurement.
{"formula": "CdZnSe2", "space_group": "P-4m2", "property": "piezoelectric response", "method": {"name": "r²SCAN+rVV10, from the Berry phases and stresses of strained cells, the Born charges and the vibrations at Γ, at 0 K, with the response to a field in r²SCAN", "program": "dft", "known_error": "In our tests of r²SCAN on three crystals like wurtzite, d₃₃ was 2 to 20% from the measured one, and a soft crystal's coefficients, or those whose electrons' and atoms' parts largely cancel, can be much further off."}, "notes": ["The coefficients are the independent ones of one domain, in Voigt's notation, with x along a and y in the plane of a and b. e is for a held strain, and d for a free crystal.", "The remaining notes are on the crystal's structure and ground state.", "The gap in r²SCAN+rVV10 is typically 20 to 30% too narrow, by our tests."], "caution": "Some of these results are doubtful; see the notes after them.", "values": {"largest_longitudinal_e_C_per_m2": 0.18, "largest_longitudinal_d_pC_per_N": 3.1, "largest_shear_d_pC_per_N": 6.1, "size_of_hydrostatic_d_pC_per_N": 0.0, "largest_longitudinal_g_mV_m_per_N": 35.8, "largest_thickness_coupling_k2_percent": 0.4, "largest_shear_thickness_coupling_k2_percent": 1.2, "largest_clamped_film_e31f_C_per_m2": 0.18, "largest_harvesting_figure_GPa": 0.4, "e_C_per_m2": {"e15": -0.17, "e31": -0.12}, "d_pC_per_N": {"d15": -6.1, "d31": -2.0}, "elastic_constants_GPa": {"C11": 93.5, "C12": 33.6, "C13": 52.8, "C33": 80.0, "C44": 27.9, "C66": 11.7}}, "structure": {"cell": {"a": 4.125, "c": 5.939}, "sites": [["Cd", "1a", 0, 0, 0], ["Zn", "1c", 0.5, 0.5, 0.5], ["Se", "2g", 0, 0.5, 0.2739]], "relaxed_in": "r²SCAN+rVV10", "starting_structure": "a calculated one from the Materials Project"}, "ground_state": {"method": "r²SCAN+rVV10", "program": "dft", "energy_above_hull_meV_per_atom": 14, "magnetic_order": "none"}, "notes_on_the_results": {"notes": ["The longitudinal e is largest in size along (x, y, z) = (0.82, 0.00, 0.58), at −0.18 C/m². Of that, +0.78 comes from the electrons with the atoms held, and −0.96 from the atoms' shifts.", "A plate's most nearly longitudinal thickness vibration has a coupling k² of up to 0.4%, with the plate's normal along (x, y, z) = (0.82, 0.00, 0.57). Along it, the static permittivity with the cell held is 9.7, and the stiffness against stretching is 99 GPa. A shear thickness vibration's k² is up to 1.2%, with the normal along a. Its motion is along (x, y, z) = (0.00, 0.00, 1.00), with an e of 0.17 C/m² in size and a stiffness at zero field of 27.9 GPa. The static permittivity along that normal is 9.8.", "In a film that its substrate holds in the plane, the transverse coefficient e₃₁,f, which is the charge on its faces for a stretch in the plane, is up to 0.18 C/m² in size, with the film's normal along (x, y, z) = (0.81, 0.00, 0.58). With that normal, e₃₁,f is +0.18 C/m² for a stretch along (x, y, z) = (−0.58, 0.00, 0.81), against +0.15 for one across that. Of the +0.18, −0.73 comes from the electrons with the atoms held, and +0.91 from the atoms' shifts, to which the vibration at 179 cm⁻¹ (62% Se and 30% Cd, by kinetic energy) gives +0.61. The harvesting figure e₃₁,f²/ε is up to 0.4 GPa, with the normal along (x, y, z) = (0.81, 0.00, 0.58), where the film's relative permittivity is 9.8.", "In size, the largest longitudinal d is 3.1 pC/N, along (x, y, z) = (0.82, 0.00, 0.58). The largest voltage coefficient g of a plate with electrodes on its faces, which is d over the free crystal's permittivity, both along its normal, is 35.8 mV m/N, along (x, y, z) = (0.81, 0.00, 0.58). The largest shear coefficient of any cut is 6.1 pC/N in size, with the field along a, and the shear in a plane that contains the field. The crystal isn't polar, so an equal pressure on all sides gives no polarisation.", "The electrons' and the atoms' parts largely cancel, so e and the figures that follow from it are rough.", "The remaining notes are on the crystal's structure and ground state.", "Another structure of this formula, one built by analogy in space group I-42d, lies 10 meV per atom below the crystal."]}, "run_times": {"this_property": ["r²SCAN+rVV10 finite-difference Γ-point phonons with their ground state (4 atoms, 216 k-points): 16 s on 16 vCPUs (AMD EPYC).", "r²SCAN DFPT permittivity and Born charges with their ground state (4 atoms, 216 k-points, 1,000-point k-mesh for the density and further k-points of its own for the field's response): 58 s on 4 vCPUs (AMD EPYC).", "r²SCAN+rVV10 single point with Berry-phase polarisation, 5 runs (4 atoms, 384 k-points): 24 to 45 s each on 4 vCPUs (AMD EPYC), summing to 2.9 min.", "Together these used 20 vCPU-minutes."]}}